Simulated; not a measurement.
{"formula": "MnAl2I6Cl2", "space_group": "C2/m", "property": "effective masses", "method": {"name": "r²SCAN+U+rVV10 without spin–orbit coupling or phonons, as the bare bands' conductivity masses, averaged over each edge's carriers at 300 K", "program": "The DFT code and BoltzTraP2 26.3.1"}, "notes": ["A carrier's mass is the harmonic mean over directions.", "The distance to the next band is the least at one k-point, among the states within 0.1 eV of the edge.", "Spin–orbit coupling on its heavy atoms can change the masses markedly.", "The moments are held in their order, which a real crystal may have lost at 300 K. Another order, even of nearly the same energy, can halve or double a heavy mass.", "These masses can depend strongly on the U, and with the same U two codes differed by a quarter in one of our tests. Real carriers in such a crystal may hop as small polarons, which are left out.", "The remaining notes are on the crystal's structure and ground state.", "In our tests on five chlorides and bromides, the gap in r²SCAN with a U was up to 1.5 eV too narrow.", "r²SCAN+U+rVV10 can choose the wrong magnetic order, or give one to a crystal that really has none."], "caution": "Some of these results are doubtful; see the notes after them.", "structure": {"cell": {"a": 12.982, "b": 9.846, "c": 6.328, "beta": 96.54}, "sites": [["Mn", "2a", 0, 0, 0], ["Al", "4i", 0.1957, 0, 0.6266], ["I", "4i", 0.3863, 0, 0.7344], ["I", "8j", 0.1053, 0.2047, 0.7761], ["Cl", "4i", 0.1684, 0, 0.2807]], "relaxed_in": "r²SCAN+U+rVV10 (U = 1.7 eV on Mn)", "starting_structure": "a calculated one from the Open Quantum Materials Database"}, "values": {"electron_mass_mₑ": 12, "electron_masses_by_direction_mₑ": {"at 18° from the normal to the ab plane": 9.9, "at 18° from a": 12, "along b": 14}, "electron_density_of_states_mass_mₑ": 4.7, "effective_density_of_conduction_states_at_300_K_per_cm3": 2.6e+20, "distance_to_the_next_conduction_band_of_its_spin_eV": 0.11, "hole_mass_mₑ": 2.4, "hole_masses_by_direction_mₑ": {"at 18° from [10−1]": 1.3, "along b": 2.5, "at 20° from [101]": 8.6}, "hole_density_of_states_mass_mₑ": 2.3, "effective_density_of_valence_states_at_300_K_per_cm3": 8.9e+19, "distance_to_the_next_valence_band_of_its_spin_eV": 0.06}, "ground_state": {"method": "r²SCAN+U+rVV10", "program": "dft", "energy_above_hull_meV_per_atom": 18, "magnetic_order": "antiferromagnetic", "kind_of_order_is_decided_in_this_method": false}, "notes_on_the_results": {"notes": ["The magnetic cell is twice as large as the crystal's primitive cell. That folds the bands, so the next band can be the same one, brought from another wavevector.", "The remaining notes are on the crystal's structure and ground state.", "The magnetic order is undecided, since the lowest states are too close to rank with confidence.", "The gap depends on the order: in r²SCAN+U+rVV10 and on the same k-points, another state, with a net moment of 5.0 μB per formula unit, has a gap that is 0.07 eV narrower."], "on_the_method": {"known_error": "We have no test on magnets or on bands as narrow as its electrons', whose masses depend strongly on the functional and the U, and whose real carriers often hop as small polarons."}}, "run_times": {"this_property": ["r²SCAN+U+rVV10 single point with band energies, 5 runs (22 atoms, 48 k-points, spin-polarised): from 49 s (bands at 32 k-points) to 5.8 min (bands at 320 k-points) on 16 vCPUs, summing to 12 min.", "BoltzTraP2, band interpolation and Boltzmann transport (22 atoms, 22 bands, 371 irreducible k-points): 7 s on 4 vCPUs (Intel Xeon).", "Together these used 3.3 vCPU-hours."]}}